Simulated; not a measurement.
{"formula": "La4CoInTe", "space_group": "Cmcm", "property": "relaxed structure and formation energy", "method": {"name": "r²SCAN", "program": "dft", "known_error": "On alloys and other crystals with few anions or none in our tests, it missed measured formation enthalpies by 0.05 eV per atom and volumes by 1.5% on average. Its competing phases and elements may have used any of our builds. Put on one zero, their energies agreed within 0.13 meV per atom in nine of ten, but about one magnetic run in fifty ended in another state."}, "notes": ["A learned potential took the relaxation's first steps, and DFT finished it. No distortion of lower symmetry was looked for, except any that an order of spins or orbitals brings, so the crystal may be unstable against one.", "The values with spin–orbit coupling rest on a further run, with no atom moved. All the others leave it out.", "The hull is built from a list of measured and predicted phases of these elements, in the same method. Most of those were relaxed by a learned potential and then loosely by DFT, which in a few left the potential's cell as it was.", "In our tests the cohesive energies of 22 transition metals missed by 0.4 eV per atom on average, and a compound carries its elements' errors in proportion.", "The states at the Fermi level are averaged over about 0.1 eV.", "A label such as La1 counts that element's sites, in the structure's order.", "Our list of phases has no other structure of this formula, so none was compared."], "values": {"formation_energy_eV_per_atom": -0.708, "energy_above_hull_meV_per_atom": 60, "cohesive_energy_eV_per_atom": 4.3, "band_gap_eV": 0.0, "states_at_fermi_level_per_eV_per_atom": 0.69, "unenhanced_sommerfeld_coefficient_mJ_per_K2_per_mol_of_atoms": 1.64, "density_g_per_cm3": 6.42, "volume_Å3_per_atom": 31.68, "magnetic_order": "none", "formation_energy_with_spin_orbit_eV_per_atom": -0.707, "band_gap_with_spin_orbit_eV": 0.0, "states_at_fermi_level_with_spin_orbit_per_eV_per_atom": 0.69, "dimensions_of_bonding": 3, "is_polar": false, "nearest_neighbours_Å": {"La–Co": 2.5, "La–In": 3.25, "La–Te": 3.36}, "neighbours": {"La1": "1 Co at 3.15 Å, 3 In (1 at 3.25 and 2 at 3.60 Å), 2 Te at 3.60 Å and 4 La at 4.00 Å", "La2": "1 Co at 2.96 Å, 3 Te (1 at 3.36 and 2 at 3.58 Å), 2 In at 3.58 Å and 4 La at 3.90 Å", "La3": "2 Co at 2.50 Å (180° apart), 2 In at 3.52 Å, 2 Te at 3.53 Å and 8 La (4 at 3.54, 2 at 3.90 and 2 at 4.00 Å)", "Co": "6 La (4 at 2.50, 1 at 2.96 and 1 at 3.15 Å) [octahedron, uneven bonds]", "In": "9 La at 3.25 to 3.60 Å", "Te": "9 La at 3.36 to 3.60 Å"}, "lowest_mixture_of_other_formulas": [{"formula": "La8CoIn3", "space_group": "P6_3mc", "share_of_atoms": 0.429, "formation_energy_eV_per_atom": -0.41, "structure_is_by_analogy": true}, {"formula": "La4InTe3", "space_group": "I4/mmm", "share_of_atoms": 0.286, "formation_energy_eV_per_atom": -1.559, "structure_is_from": "Alexandria"}, {"formula": "LaCo", "space_group": "P6_3/mmc", "share_of_atoms": 0.214, "formation_energy_eV_per_atom": -0.07, "structure_is_from": "our own calculations"}, {"formula": "LaTe", "space_group": "Fm-3m", "share_of_atoms": 0.071, "formation_energy_eV_per_atom": -1.836, "structure_is_from": "the Materials Project"}], "energy_above_that_mixture_meV_per_atom": 60}, "structure": {"cell": {"a": 7.079, "b": 17.682, "c": 7.088}, "sites": [["La", "4c", 0, 0.0738, 0.25], ["La", "4c", 0, 0.4193, 0.25], ["La", "8d", 0.25, 0.25, 0], ["Co", "4c", 0, 0.252, 0.25], ["In", "4c", 0, 0.89, 0.25], ["Te", "4c", 0, 0.6096, 0.25]], "relaxed_in": "r²SCAN", "before_relaxation": {"source": "a calculated one from the Alexandria database", "space_group": "Cmcm", "cell": {"a": 7.128, "b": 17.538, "c": 7.132}, "sites": [["La", "4c", 0, 0.0744, 0.25], ["La", "4c", 0, 0.4203, 0.25], ["La", "8d", 0.25, 0.25, 0], ["Co", "4c", 0, 0.2509, 0.25], ["In", "4c", 0, 0.8891, 0.25], ["Te", "4c", 0, 0.6102, 0.25]]}}, "notes_on_the_results": {"notes": ["Through their 2 Te, La1 and La3 each share corners with 16 La (La–Te–La 60 to 160°). Through its 3 Te, La2 shares edges with 2 La, and corners with 20 La (La–Te–La 67 to 164°). That count leaves out Co and In.", "The formation energy is relative to double hcp La, ferromagnetic fcc Co (lower in r²SCAN than its usual form), tetragonal In and trigonal Te.", "No lower state came from starting with parallel or opposed spins."]}, "run_times": {"relaxation_and_ground_state": ["The learned potential PET-OMat, first guess at the structure, which DFT may not use (14 atoms): 7 s on 4 vCPUs (Intel Xeon).", "r²SCAN single point, 8 runs (14 atoms): from 31 s (72 k-points, light settings) to 1.9 min (72 k-points, spin-polarised, light settings) on 4 vCPUs (Intel Xeon), summing to 8.8 min.", "r²SCAN single point, 3 runs: from 20 s to 60 s (both of those: 28 atoms, 36 k-points, spin-polarised, light settings) on 16 vCPUs, summing to 1.9 min.", "r²SCAN relaxation (14 atoms, 120 k-points, 6 steps): 36 s on 16 vCPUs (Intel Xeon).", "r²SCAN single point with band energies (14 atoms, 120 k-points, bands at 110 k-points): 23 s on 16 vCPUs (Intel Xeon).", "r²SCAN single point with density of states (14 atoms, 48 k-points, 384-point k-mesh for the density of states): 15 s on 16 vCPUs (AMD EPYC).", "r²SCAN+SOC single point with density of states (14 atoms, 48 k-points, 384-point k-mesh for the density of states): 62 s on 16 vCPUs (AMD EPYC).", "Together these used 1.7 vCPU-hours."]}}